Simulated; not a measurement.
{"formula": "Na3PmTb2Se6", "space_group": "C2/m", "property": "refractive index and optical absorption", "method": {"name": "r²SCAN+rVV10 by independent particles, moved to HSE06's gap, without excitons, local fields, phonons or spin–orbit coupling", "program": "our DFT code", "known_error": "We have no test with 4f electrons held in the core, and in our tests on 54 other crystals with direct gaps over 1.2 eV, it missed the refractive index measured below the gap by 3% on average."}, "notes": ["The 4f electrons of Pm and Tb are held in the core, so every transition from or to them is missing, and the real crystal can absorb light below these onsets.", "The onsets share the error of HSE06's gap. In our tests on six semiconductors with 4f electrons in the core, HSE06's gap was narrower than the measured one, mostly an edge of absorption, by 0.35 eV on average and by up to 0.6.", "Coordinates of k are in the reciprocal axes of the conventional cell.", "The remaining notes are on the crystal's structure and ground state.", "Pm and Tb are calculated as trivalent, with their 4f electrons held in the core, so those moments and levels are left out. Their PAW files are pslibrary's, regenerated with an added f projector that was set by agreement with VASP.", "The gap in r²SCAN+rVV10 is usually too narrow, but the 4f levels that are left out, above all Pr's and Tb's, can really lie inside a wide gap, and make the real one narrower still."], "structure": {"cell": {"a": 7.194, "b": 12.462, "c": 7.276, "beta": 109.25}, "sites": [["Na", "2a", 0, 0, 0], ["Na", "4g", 0, 0.3344, 0], ["Pm", "2d", 0, 0.5, 0.5], ["Tb", "4h", 0, 0.1668, 0.5], ["Se", "4i", 0.2397, 0, 0.7357], ["Se", "8j", 0.2479, 0.3306, 0.7354]], "relaxed_in": "r²SCAN+rVV10", "starting_structure": "a calculated one from the Alexandria database"}, "values": {"refractive_index_at_long_wavelengths": 2.38, "electronic_permittivity": 5.68, "refractive_index_at_589_nm": 2.55, "refractive_index_at_589_nm_by_polarisation": {"perpendicular to the ab plane": 2.42, "along a": 2.61, "along b": 2.61}, "birefringence_at_long_wavelengths": 0.137, "birefringence_at_589_nm": 0.186, "abbe_number": 10, "onset_of_direct_absorption_at_1_per_μm_eV": 3.44, "onset_above_band_gap_eV": 0.87, "onset_of_direct_absorption_at_10_per_μm_eV": 3.51, "direct_absorption_at_589_nm_per_μm": 0, "efficiency_of_an_ideal_solar_cell_0.5_μm_thick_by_direct_absorption_percent": 1.2}, "ground_state": {"method": "r²SCAN+rVV10", "program": "our DFT code", "energy_above_hull_meV_per_atom": 1, "magnetic_order_without_4f_moments": "none"}, "notes_on_the_results": {"notes": ["Every transition is moved up by 0.48 eV, which makes the least direct gap 3.04 eV, as in HSE06. The band gap in HSE06 is 2.57 eV, and without phonons nothing is absorbed between the two.", "The transition across r²SCAN+rVV10's least direct gap, at a point near k = (0, 0.85, 0), is forbidden or nearly so: its Kane energy 2|p|²/m is under 0.01 eV. The first transition at that point whose mean Kane energy is 1 eV or more lies 0.54 eV higher.", "Direct absorption that is under 1 per μm, but can still matter in a thick piece, begins at the least direct gap of 3.04 eV.", "The polarisations' onsets lie close together: their spread, from where one reaches 1 per μm to where all do, is 0.04 eV.", "Up to 10 eV, the mean ε₂, smoothed by 0.1 eV, has peaks of 11 at 4.0 eV and 10 at 6.5 eV.", "Sunlight (AM1.5G) offers 5.4 mA/cm² above the band gap of 2.57 eV, of which a film 500 nm thick on a mirror, with no reflection at its front, absorbs 0.6 by direct transitions. With only the radiative loss of a perfect absorber with that gap, a film's efficiency would be 1.2%. With so indirect a gap a real film also absorbs with a phonon's help, as silicon does, and could be far more efficient."]}, "run_times": {"this_property": ["Our DFT code, HSE06 single point with band energies (12 atoms, 36 k-points, bands at 4 k-points): 3.7 min on 16 vCPUs (Intel Xeon).", "Our DFT code, r²SCAN+rVV10 single point with independent-particle optics (12 atoms, 4×4×4 k-mesh, 149 bands, k·p interpolation between the k-points): 3.0 min on 4 vCPUs (Intel Xeon).", "Our DFT code, r²SCAN+rVV10 single point with independent-particle optics (12 atoms, 4×4×4 k-mesh, 1 k-point for the optics, 40 empty bands): 67 s on 4 vCPUs (Intel Xeon).", "Together these used 75 vCPU-minutes."]}}